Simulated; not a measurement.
{"formula": "La3As2O7Cl", "space_group": "P4_2/mnm", "property": "infrared spectrum", "method": {"name": "r²SCAN, from the harmonic vibrations at Γ and the Born charges", "program": "dft", "known_error": "In our tests of r²SCAN on 200 measured infrared and Raman lines of 41 crystals, half of the frequencies were within 1.6% and nine in ten within 7%, soft ones worst, but no intensity was compared with a measurement."}, "notes": ["By symmetry, the optical modes are 11A1g + 12B1g + 12B2g + 16Eg, seen in Raman spectra alone; 8A2u + 23Eu, seen in infrared spectra alone; and 7A1u + 11A2g + 8B1u + 6B2u, seen in neither.", "Only a few kinds of bond are examined in naming a mode's motion, so it may also stretch others.", "The lines are at their harmonic, transverse frequencies, and a negative one is imaginary. Stability away from Γ wasn't calculated. Intensities are areas, averaged over directions and for a mole of the formula as it's written. A relative one has the largest as 100, and is null where symmetry forbids the line. Brackets give the direction of the field that is absorbed. Only the main shares of the kinetic energy are given.", "The remaining notes are on the crystal's structure and ground state.", "The gap in r²SCAN is typically 20 to 30% too narrow, by our tests."], "values": {"infrared_active_lines": 31, "strongest_line_cm-1": null, "as_calculated_for_the_unstable_structure": {"strongest_line_cm-1": 633, "its_intensity_km_per_mol": 2214, "total_intensity_km_per_mol": 8798, "highest_polar_longitudinal_frequency_cm-1": 779, "lines": [{"frequency_cm-1": -47, "symmetry": "A2u (∥ c)", "relative_intensity": 13, "raman_active": false, "kinetic_energy": "La 38%, O 36%, Cl 19%"}, {"frequency_cm-1": -28, "symmetry": "A1u", "relative_intensity": null, "raman_active": false, "kinetic_energy": "La 79%, O 20%"}, {"frequency_cm-1": 21, "symmetry": "Eg", "relative_intensity": null, "raman_active": true, "kinetic_energy": "O 39%, Cl 39%, La 19%"}, {"frequency_cm-1": 37, "symmetry": "A1g", "relative_intensity": null, "raman_active": true, "kinetic_energy": "La 58%, As 26%"}, {"frequency_cm-1": 46, "symmetry": "B1u", "relative_intensity": null, "raman_active": false, "kinetic_energy": "Cl 55%, O 32%"}, {"frequency_cm-1": 62, "symmetry": "B1g", "relative_intensity": null, "raman_active": true, "kinetic_energy": "La 55%, As 29%, O 16%"}, {"frequency_cm-1": 67, "symmetry": "Eu (⊥ c)", "relative_intensity": 0, "raman_active": false, "kinetic_energy": "La 52%, As 22%, O 16%"}, {"frequency_cm-1": 73, "symmetry": "Eg", "relative_intensity": null, "raman_active": true, "kinetic_energy": "La 53%, As 25%, O 21%"}, {"frequency_cm-1": 76, "symmetry": "A2g", "relative_intensity": null, "raman_active": false, "kinetic_energy": "As 50%, O 30%, La 19%"}, {"frequency_cm-1": 78, "symmetry": "Eg", "relative_intensity": null, "raman_active": true, "kinetic_energy": "La 69%, O 27%"}, {"frequency_cm-1": 81, "symmetry": "Eu (⊥ c)", "relative_intensity": 0, "raman_active": false, "kinetic_energy": "La 61%, As 25%"}, {"frequency_cm-1": 84, "symmetry": "A2g", "relative_intensity": null, "raman_active": false, "kinetic_energy": "La 83%"}, {"frequency_cm-1": 88, "symmetry": "A1u", "relative_intensity": null, "raman_active": false, "kinetic_energy": "O 49%, As 48%", "motion": "shifts AsO₃ groups"}, {"frequency_cm-1": 89, "symmetry": "B2g", "relative_intensity": null, "raman_active": true, "kinetic_energy": "As 42%, La 33%, O 20%", "motion": "shifts AsO₃ groups"}, {"frequency_cm-1": 91, "symmetry": "A1g", "relative_intensity": null, "raman_active": true, "kinetic_energy": "La 68%, Cl 27%"}, {"frequency_cm-1": 92, "symmetry": "Eu (⊥ c)", "relative_intensity": 4, "raman_active": false, "kinetic_energy": "La 43%, Cl 35%"}, {"frequency_cm-1": 93, "symmetry": "B2g", "relative_intensity": null, "raman_active": true, "kinetic_energy": "Cl 82%"}, {"frequency_cm-1": 93, "symmetry": "B1g", "relative_intensity": null, "raman_active": true, "kinetic_energy": "La 39%, As 28%, O 27%"}, {"frequency_cm-1": 94, "symmetry": "B1u", "relative_intensity": null, "raman_active": false, "kinetic_energy": "La 60%, O 17%, As 16%"}, {"frequency_cm-1": 96, "symmetry": "Eg", "relative_intensity": null, "raman_active": true, "kinetic_energy": "La 52%, As 23%"}, {"frequency_cm-1": 100, "symmetry": "Eu (⊥ c)", "relative_intensity": 0, "raman_active": false, "kinetic_energy": "La 41%, Cl 26%, O 18%"}, {"frequency_cm-1": 101, "symmetry": "A2u (∥ c)", "relative_intensity": 0, "raman_active": false, "kinetic_energy": "La 52%, Cl 37%"}, {"frequency_cm-1": 103, "symmetry": "A1g", "relative_intensity": null, "raman_active": true, "kinetic_energy": "Cl 66%, La 28%"}, {"frequency_cm-1": 113, "symmetry": "B2g", "relative_intensity": null, "raman_active": true, "kinetic_energy": "La 97%"}, {"frequency_cm-1": 114, "symmetry": "Eu (⊥ c)", "relative_intensity": 1, "raman_active": false, "kinetic_energy": "La 58%, Cl 21%"}, {"frequency_cm-1": 119, "symmetry": "B1g", "relative_intensity": null, "raman_active": true, "kinetic_energy": "La 39%, O 32%, As 29%"}, {"frequency_cm-1": 126, "symmetry": "Eg", "relative_intensity": null, "raman_active": true, "kinetic_energy": "O 45%, La 25%, As 20%"}, {"frequency_cm-1": 126, "symmetry": "B2u", "relative_intensity": null, "raman_active": false, "kinetic_energy": "As 41%, O 36%, La 23%"}, {"frequency_cm-1": 129, "symmetry": "A2u (∥ c)", "relative_intensity": 5, "raman_active": false, "kinetic_energy": "O 66%, Cl 26%", "motion": "turns AsO₃ groups"}, {"frequency_cm-1": 131, "symmetry": "Eu (⊥ c)", "relative_intensity": 2, "raman_active": false, "kinetic_energy": "La 55%, As 26%, O 19%"}, {"frequency_cm-1": 133, "symmetry": "B1g", "relative_intensity": null, "raman_active": true, "kinetic_energy": "La 59%, As 33%"}, {"frequency_cm-1": 134, "symmetry": "A2g", "relative_intensity": null, "raman_active": false, "kinetic_energy": "As 40%, La 32%, O 24%", "motion": "shifts AsO₃ groups"}, {"frequency_cm-1": 135, "symmetry": "A1u", "relative_intensity": null, "raman_active": false, "kinetic_energy": "O 79%", "motion": "stretches La–O"}, {"frequency_cm-1": 137, "symmetry": "Eg", "relative_intensity": null, "raman_active": true, "kinetic_energy": "O 50%, Cl 24%, As 21%"}, {"frequency_cm-1": 140, "symmetry": "B2u", "relative_intensity": null, "raman_active": false, "kinetic_energy": "O 52%, As 31%, La 17%", "motion": "shifts AsO₃ groups"}, {"frequency_cm-1": 144, "symmetry": "B2g", "relative_intensity": null, "raman_active": true, "kinetic_energy": "La 84%"}, {"frequency_cm-1": 146, "symmetry": "A1g", "relative_intensity": null, "raman_active": true, "kinetic_energy": "As 39%, O 38%, La 22%"}, {"frequency_cm-1": 146, "symmetry": "Eg", "relative_intensity": null, "raman_active": true, "kinetic_energy": "O 72%, La 18%", "motion": "turns AsO₃ groups"}, {"frequency_cm-1": 147, "symmetry": "B1u", "relative_intensity": null, "raman_active": false, "kinetic_energy": "La 71%, As 16%"}, {"frequency_cm-1": 148, "symmetry": "B2u", "relative_intensity": null, "raman_active": false, "kinetic_energy": "O 80%, La 18%", "motion": "turns AsO₃ groups"}, {"frequency_cm-1": 149, "symmetry": "Eu (⊥ c)", "relative_intensity": 7, "raman_active": false, "kinetic_energy": "As 46%, La 29%, O 26%"}, {"frequency_cm-1": 152, "symmetry": "Eu (⊥ c)", "relative_intensity": 0, "raman_active": false, "kinetic_energy": "La 54%, As 27%, O 15%"}, {"frequency_cm-1": 158, "symmetry": "Eg", "relative_intensity": null, "raman_active": true, "kinetic_energy": "O 42%, La 29%, As 28%"}, {"frequency_cm-1": 161, "symmetry": "B2g", "relative_intensity": null, "raman_active": true, "kinetic_energy": "As 65%, O 26%", "motion": "shifts AsO₃ groups"}, {"frequency_cm-1": 161, "symmetry": "B1u", "relative_intensity": null, "raman_active": false, "kinetic_energy": "O 48%, Cl 26%, La 20%"}, {"frequency_cm-1": 164, "symmetry": "B1u", "relative_intensity": null, "raman_active": false, "kinetic_energy": "O 59%, As 33%", "motion": "turns AsO₃ groups"}, {"frequency_cm-1": 166, "symmetry": "A2g", "relative_intensity": null, "raman_active": false, "kinetic_energy": "La 53%, As 28%"}, {"frequency_cm-1": 167, "symmetry": "A2u (∥ c)", "relative_intensity": 12, "raman_active": false, "kinetic_energy": "La 37%, As 33%, O 26%"}, {"frequency_cm-1": 170, "symmetry": "A1g", "relative_intensity": null, "raman_active": true, "kinetic_energy": "As 45%, La 32%, O 23%", "motion": "shifts AsO₃ groups"}, {"frequency_cm-1": 174, "symmetry": "Eu (⊥ c)", "relative_intensity": 3, "raman_active": false, "kinetic_energy": "As 41%, La 34%, O 23%"}, {"frequency_cm-1": 180, "symmetry": "Eu (⊥ c)", "relative_intensity": 5, "raman_active": false, "kinetic_energy": "La 63%, As 20%"}, {"frequency_cm-1": 185, "symmetry": "B1g", "relative_intensity": null, "raman_active": true, "kinetic_energy": "La 64%, O 22%", "motion": "stretches La–O"}, {"frequency_cm-1": 186, "symmetry": "A1u", "relative_intensity": null, "raman_active": false, "kinetic_energy": "O 86%", "motion": "turns AsO₃ groups"}, {"frequency_cm-1": 194, "symmetry": "Eg", "relative_intensity": null, "raman_active": true, "kinetic_energy": "O 75%", "motion": "turns AsO₃ groups"}, {"frequency_cm-1": 195, "symmetry": "B2u", "relative_intensity": null, "raman_active": false, "kinetic_energy": "O 61%, La 39%", "motion": "turns AsO₃ groups"}, {"frequency_cm-1": 197, "symmetry": "B2g", "relative_intensity": null, "raman_active": true, "kinetic_energy": "La 56%, As 27%"}, {"frequency_cm-1": 200, "symmetry": "A2g", "relative_intensity": null, "raman_active": false, "kinetic_energy": "La 59%, Cl 32%"}, {"frequency_cm-1": 204, "symmetry": "Eg", "relative_intensity": null, "raman_active": true, "kinetic_energy": "O 77%", "motion": "turns AsO₃ groups"}, {"frequency_cm-1": 205, "symmetry": "B1g", "relative_intensity": null, "raman_active": true, "kinetic_energy": "Cl 79%"}, {"frequency_cm-1": 209, "symmetry": "B1u", "relative_intensity": null, "raman_active": false, "kinetic_energy": "O 63%, La 30%", "motion": "turns AsO₃ groups"}, {"frequency_cm-1": 210, "symmetry": "Eu (⊥ c)", "relative_intensity": 23, "raman_active": false, "kinetic_energy": "Cl 78%"}, {"frequency_cm-1": 215, "symmetry": "A2u (∥ c)", "relative_intensity": 15, "raman_active": false, "kinetic_energy": "O 80%", "motion": "turns AsO₃ groups"}, {"frequency_cm-1": 216, "symmetry": "A2g", "relative_intensity": null, "raman_active": false, "kinetic_energy": "O 76%", "motion": "stretches La–O"}, {"frequency_cm-1": 222, "symmetry": "A1g", "relative_intensity": null, "raman_active": true, "kinetic_energy": "O 51%, La 45%"}, {"frequency_cm-1": 226, "symmetry": "Eu (⊥ c)", "relative_intensity": 34, "raman_active": false, "kinetic_energy": "O 64%, La 18%", "motion": "stretches La–O"}, {"frequency_cm-1": 231, "symmetry": "A1g", "relative_intensity": null, "raman_active": true, "kinetic_energy": "La 46%, O 28%, As 25%"}, {"frequency_cm-1": 232, "symmetry": "B1g", "relative_intensity": null, "raman_active": true, "kinetic_energy": "O 52%, La 29%", "motion": "stretches La–O"}, {"frequency_cm-1": 245, "symmetry": "A2g", "relative_intensity": null, "raman_active": false, "kinetic_energy": "Cl 44%, La 36%"}, {"frequency_cm-1": 269, "symmetry": "Eu (⊥ c)", "relative_intensity": 0, "raman_active": false, "kinetic_energy": "O 77%", "motion": "stretches La–O"}, {"frequency_cm-1": 296, "symmetry": "B2g", "relative_intensity": null, "raman_active": true, "kinetic_energy": "O 84%", "motion": "turns AsO₃ groups"}, {"frequency_cm-1": 303, "symmetry": "A1u", "relative_intensity": null, "raman_active": false, "kinetic_energy": "O 95%", "motion": "stretches La–O"}, {"frequency_cm-1": 304, "symmetry": "A2u (∥ c)", "relative_intensity": 28, "raman_active": false, "kinetic_energy": "O 95%", "motion": "stretches La–O"}, {"frequency_cm-1": 322, "symmetry": "Eg", "relative_intensity": null, "raman_active": true, "kinetic_energy": "O 94%", "motion": "stretches La–O"}, {"frequency_cm-1": 322, "symmetry": "Eg", "relative_intensity": null, "raman_active": true, "kinetic_energy": "O 95%", "motion": "stretches La–O"}, {"frequency_cm-1": 358, "symmetry": "Eu (⊥ c)", "relative_intensity": 8, "raman_active": false, "kinetic_energy": "O 89%", "motion": "bends AsO₃ groups"}, {"frequency_cm-1": 367, "symmetry": "B2u", "relative_intensity": null, "raman_active": false, "kinetic_energy": "O 87%", "motion": "bends AsO₃ groups"}, {"frequency_cm-1": 369, "symmetry": "Eu (⊥ c)", "relative_intensity": 4, "raman_active": false, "kinetic_energy": "O 88%", "motion": "bends AsO₃ groups"}, {"frequency_cm-1": 370, "symmetry": "A2g", "relative_intensity": null, "raman_active": false, "kinetic_energy": "O 87%", "motion": "bends AsO₃ groups"}, {"frequency_cm-1": 370, "symmetry": "A1u", "relative_intensity": null, "raman_active": false, "kinetic_energy": "O 85%", "motion": "bends AsO₃ groups"}, {"frequency_cm-1": 372, "symmetry": "A2u (∥ c)", "relative_intensity": 6, "raman_active": false, "kinetic_energy": "O 85%", "motion": "bends AsO₃ groups"}, {"frequency_cm-1": 373, "symmetry": "B1u", "relative_intensity": null, "raman_active": false, "kinetic_energy": "O 87%", "motion": "bends AsO₃ groups"}, {"frequency_cm-1": 374, "symmetry": "Eg", "relative_intensity": null, "raman_active": true, "kinetic_energy": "O 89%", "motion": "bends AsO₃ groups"}, {"frequency_cm-1": 378, "symmetry": "Eg", "relative_intensity": null, "raman_active": true, "kinetic_energy": "O 90%", "motion": "bends AsO₃ groups"}, {"frequency_cm-1": 380, "symmetry": "A1g", "relative_intensity": null, "raman_active": true, "kinetic_energy": "O 87%", "motion": "bends AsO₃ groups"}, {"frequency_cm-1": 396, "symmetry": "B1g", "relative_intensity": null, "raman_active": true, "kinetic_energy": "O 91%", "motion": "bends AsO₃ groups"}, {"frequency_cm-1": 411, "symmetry": "Eu (⊥ c)", "relative_intensity": 51, "raman_active": false, "kinetic_energy": "O 80%, As 18%", "motion": "bends AsO₃ groups"}, {"frequency_cm-1": 414, "symmetry": "B2g", "relative_intensity": null, "raman_active": true, "kinetic_energy": "O 92%", "motion": "bends AsO₃ groups"}, {"frequency_cm-1": 429, "symmetry": "Eu (⊥ c)", "relative_intensity": 0, "raman_active": false, "kinetic_energy": "O 84%", "motion": "bends AsO₃ groups"}, {"frequency_cm-1": 435, "symmetry": "B1g", "relative_intensity": null, "raman_active": true, "kinetic_energy": "O 74%, As 26%", "motion": "bends AsO₃ groups"}, {"frequency_cm-1": 452, "symmetry": "B2g", "relative_intensity": null, "raman_active": true, "kinetic_energy": "O 78%, As 21%", "motion": "bends AsO₃ groups"}, {"frequency_cm-1": 504, "symmetry": "Eu (⊥ c)", "relative_intensity": 0, "raman_active": false, "kinetic_energy": "O 89%", "motion": "bends AsO₃ groups"}, {"frequency_cm-1": 508, "symmetry": "Eu (⊥ c)", "relative_intensity": 0, "raman_active": false, "kinetic_energy": "O 89%", "motion": "stretches La–O"}, {"frequency_cm-1": 508, "symmetry": "A1g", "relative_intensity": null, "raman_active": true, "kinetic_energy": "O 83%, As 16%", "motion": "bends AsO₃ groups"}, {"frequency_cm-1": 510, "symmetry": "A2g", "relative_intensity": null, "raman_active": false, "kinetic_energy": "O 79%", "motion": "bends AsO₃ groups"}, {"frequency_cm-1": 529, "symmetry": "B1g", "relative_intensity": null, "raman_active": true, "kinetic_energy": "O 98%", "motion": "stretches La–O"}, {"frequency_cm-1": 536, "symmetry": "B2g", "relative_intensity": null, "raman_active": true, "kinetic_energy": "O 99%", "motion": "stretches La–O"}, {"frequency_cm-1": 579, "symmetry": "B1u", "relative_intensity": null, "raman_active": false, "kinetic_energy": "O 85%", "motion": "stretches As–O antisymmetrically"}, {"frequency_cm-1": 581, "symmetry": "Eg", "relative_intensity": null, "raman_active": true, "kinetic_energy": "O 86%", "motion": "stretches As–O antisymmetrically"}, {"frequency_cm-1": 584, "symmetry": "A2u (∥ c)", "relative_intensity": 67, "raman_active": false, "kinetic_energy": "O 86%", "motion": "stretches As–O antisymmetrically"}, {"frequency_cm-1": 585, "symmetry": "B2u", "relative_intensity": null, "raman_active": false, "kinetic_energy": "O 86%", "motion": "stretches As–O antisymmetrically"}, {"frequency_cm-1": 587, "symmetry": "Eg", "relative_intensity": null, "raman_active": true, "kinetic_energy": "O 86%", "motion": "stretches As–O antisymmetrically"}, {"frequency_cm-1": 588, "symmetry": "A1u", "relative_intensity": null, "raman_active": false, "kinetic_energy": "O 87%", "motion": "stretches As–O antisymmetrically"}, {"frequency_cm-1": 603, "symmetry": "A1g", "relative_intensity": null, "raman_active": true, "kinetic_energy": "O 84%, As 16%", "motion": "stretches As–O antisymmetrically"}, {"frequency_cm-1": 610, "symmetry": "A2g", "relative_intensity": null, "raman_active": false, "kinetic_energy": "O 85%, As 15%", "motion": "stretches As–O antisymmetrically"}, {"frequency_cm-1": 633, "symmetry": "Eu (⊥ c)", "relative_intensity": 100, "raman_active": false, "kinetic_energy": "O 85%", "motion": "stretches As–O antisymmetrically"}, {"frequency_cm-1": 662, "symmetry": "B1g", "relative_intensity": null, "raman_active": true, "kinetic_energy": "O 87%", "motion": "stretches As–O antisymmetrically"}, {"frequency_cm-1": 689, "symmetry": "Eu (⊥ c)", "relative_intensity": 2, "raman_active": false, "kinetic_energy": "O 88%", "motion": "stretches As–O"}, {"frequency_cm-1": 733, "symmetry": "B1g", "relative_intensity": null, "raman_active": true, "kinetic_energy": "O 91%", "motion": "stretches As–O symmetrically"}, {"frequency_cm-1": 740, "symmetry": "B2g", "relative_intensity": null, "raman_active": true, "kinetic_energy": "O 89%", "motion": "stretches As–O antisymmetrically"}, {"frequency_cm-1": 754, "symmetry": "A2g", "relative_intensity": null, "raman_active": false, "kinetic_energy": "O 92%", "motion": "stretches As–O symmetrically"}, {"frequency_cm-1": 761, "symmetry": "Eu (⊥ c)", "relative_intensity": 5, "raman_active": false, "kinetic_energy": "O 90%", "motion": "stretches As–O"}, {"frequency_cm-1": 777, "symmetry": "Eu (⊥ c)", "relative_intensity": 2, "raman_active": false, "kinetic_energy": "O 91%", "motion": "stretches As–O"}, {"frequency_cm-1": 778, "symmetry": "B2g", "relative_intensity": null, "raman_active": true, "kinetic_energy": "O 88%", "motion": "stretches As–O"}, {"frequency_cm-1": 798, "symmetry": "A1g", "relative_intensity": null, "raman_active": true, "kinetic_energy": "O 91%", "motion": "stretches As–O symmetrically"}]}}, "structure": {"cell": {"a": 13.055, "c": 5.583}, "sites": [["La", "4f", 0.2326, 0.2326, 0], ["La", "8i", 0.051, 0.6369, 0], ["As", "8i", 0.2894, 0.5213, 0], ["O", "4d", 0, 0.5, 0.25], ["O", "8i", 0.2079, 0.4142, 0], ["O", "16k", 0.0862, 0.2769, 0.2633], ["Cl", "4g", 0.1674, 0.8326, 0]], "relaxed_in": "r²SCAN", "starting_structure": "a calculated one from the Materials Project"}, "ground_state": {"method": "r²SCAN", "program": "dft", "energy_above_hull_meV_per_atom": 0, "magnetic_order": "none"}, "notes_on_the_results": {"notes": ["No line or strength counts as a value, since the structure is unstable.", "The Born charges, as means over directions and each element's atoms, are 4.09 for La, 2.31 for As, −2.22 for O and −1.36 for Cl. A line's dipole needn't follow from the mean Born charges, since their principal values run from 3.24 to 6.09 for La, from −3.47 to −1.41 for O and from −2.14 to −0.73 for Cl.", "An imaginary frequency means that in r²SCAN the crystal would distort along that vibration. Moving the atoms along the vibration at 47i cm⁻¹ would lower the space group to P4_2nm."]}, "run_times": {"this_property": ["r²SCAN DFPT Γ-point phonons, permittivity and Born charges with their ground state (52 atoms, 12 k-points, further k-points of its own for the field's response): 4.5 min on 16 vCPUs (Intel Xeon)."]}}